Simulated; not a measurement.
{"formula": "AgPuH2Cl8", "space_group": "P-1", "property": "electric field gradients and quadrupole couplings", "method": {"name": "r²SCAN+rVV10", "program": "dft", "known_error": "In our tests on 74 crystals, none a known magnet or with a U, 83 quadrupole couplings lay typically 10% from the measured ones, but small ones can be far off, and in four salts with nearly degenerate d orbitals Fe's Mössbauer splittings were mostly 1.6 to 3 times too large."}, "notes": ["The gradients are for atoms at rest. Vzz is the tensor's principal value of largest size. A coupling is the size of eQVzz/h, for the isotope's tabulated quadrupole moment Q (Stone, IAEA, INDC(NDS)-0833, 2021). A site's number counts its element's sites in the structure's order.", "Spin–orbit coupling is left out, which can move the gradients at and beside Pu. In our tests it moved some heavy elements' by next to nothing, and Bi's in Bi₂Se₃ by over half.", "The gradients are those of the magnetic state, whose order, uneven filling of the orbitals or slight distortion can give a site a gradient or an asymmetry that the structure's symmetry forbids. Where it makes a site's atoms differ, the largest is given. An NQR line leaves out the hyperfine field of that order, which would split it.", "Our tests had no ²H.", "The remaining notes are on the crystal's structure and ground state.", "A partly filled 5f shell has several states in r²SCAN, and a calculation can end in one that is up to 0.1 eV per atom above the lowest, with another gap and another ranking of the magnetic orders.", "r²SCAN puts the filled 5f levels of plutonium too high and the empty ones too low, so the real gap may be much wider than r²SCAN's, as it was by 1.5 to 2 eV in our tests of three dioxides.", "With spin–orbit coupling a gap in r²SCAN+rVV10 is usually too narrow, so it needn't be nearer the real one than the gap without.", "r²SCAN+rVV10 can choose the wrong magnetic order, or give one to a crystal that really has none."], "caution": "Some of these results are doubtful; see the notes after them.", "structure": {"cell": {"a": 6.125, "b": 6.587, "c": 7.163, "alpha": 89.43, "beta": 89.77, "gamma": 87.9}, "sites": [["Ag", "1a", 0, 0, 0], ["Pu", "1b", 0, 0, 0.5], ["H", "2i", 0.2655, 0.3577, 0.1786], ["Cl", "2i", 0.2482, 0.835, 0.2427], ["Cl", "2i", 0.2495, 0.838, 0.7586], ["Cl", "2i", 0.2429, 0.3074, 0.4917], ["Cl", "2i", 0.2624, 0.3509, -0.0032]], "relaxed_in": "r²SCAN+rVV10", "starting_structure": "a calculated one from the Alexandria database"}, "values": {"sites": {"Ag": {"Vzz_1e21_V_per_m2": -11.9, "asymmetry": 0.16}, "Pu": {"Vzz_1e21_V_per_m2": null}, "H": {"Vzz_1e21_V_per_m2": 2.2, "asymmetry": 0.03, "isotope": "2H", "quadrupole_coupling_size_MHz": 0.152, "highest_NQR_line_MHz": 0.115}, "Cl1": {"Vzz_1e21_V_per_m2": 11.8, "asymmetry": 0.85, "Vzz_axis": "towards a neighbouring Ag", "isotope": "35Cl", "quadrupole_coupling_size_MHz": 23.3, "highest_NQR_line_MHz": 13.0}, "Cl2": {"Vzz_1e21_V_per_m2": 11.9, "asymmetry": 0.85, "Vzz_axis": "towards a neighbouring Ag", "isotope": "35Cl", "quadrupole_coupling_size_MHz": 23.5, "highest_NQR_line_MHz": 13.1}, "Cl3": {"Vzz_1e21_V_per_m2": 4.35, "asymmetry": 0.16, "Vzz_axis": "at 74° to the line to its nearest atom, an H", "isotope": "35Cl", "quadrupole_coupling_size_MHz": 8.59, "highest_NQR_line_MHz": 4.32}, "Cl4": {"Vzz_1e21_V_per_m2": 28.5, "asymmetry": 0.22, "Vzz_axis": "along c (towards a neighbouring H)", "isotope": "35Cl", "quadrupole_coupling_size_MHz": 56.4, "highest_NQR_line_MHz": 28.4}}}, "ground_state": {"method": "r²SCAN+rVV10", "program": "dft", "energy_above_hull_meV_per_atom": 33, "magnetic_order": "ferrimagnetic", "kind_of_order_is_decided_in_this_method": false}, "notes_on_the_results": {"notes": ["In 10²¹ V/m², Vzz comes out as −15.2 (asymmetry 0.76) at Pu. That isn't given as a value, since the f shell may be partly filled, and this calculation can't be relied on for which of its orbitals are filled.", "By Löwdin's projections, Cl1's p orbital along the axis of Vzz holds 1.66 electrons, and the two across it 1.82 each on average; Cl2's p orbital along the axis of Vzz holds 1.66 electrons, and the two across it 1.81 each on average; Cl4's p orbital along the axis of Vzz holds 1.40 electrons, and the two across it 1.96 each on average. These counts move charge from anions to cations, so they compare only between sites with like neighbours, and to about 0.03 electron. In our tests such counts followed large changes of a gradient, but not always those of about 10%.", "Where the asymmetry is near 1, Vzz's sign and axis say little.", "The remaining notes are on the crystal's structure and ground state.", "The ground state's moments on plutonium are the spins alone, without the orbital moments that spin–orbit coupling brings. The real moments on plutonium, and their order, may be quite different, or they may vanish.", "The magnetic order is undecided, since the lowest states are too close to rank with confidence."]}, "run_times": {"this_property": ["r²SCAN+rVV10 single point with electric field gradients (12 atoms, 144 k-points, spin-polarised): 67 s on 16 vCPUs (Intel Xeon).", "r²SCAN+rVV10 single point (12 atoms, 144 k-points, spin-polarised): 70 s on 16 vCPUs (Intel Xeon).", "Together these used 37 vCPU-minutes."]}}